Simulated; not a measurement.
{"formula": "NaAmO2", "space_group": "I4_1/amd", "property": "orbital make-up of the electronic states", "method": {"name": "r²SCAN, with Löwdin's projections of the states", "program": "our DFT code", "known_error": "In our tests on 61 crystals, our DFT code and VASP agreed within 0.05 eV on a centre and 1 point on a share nine times in ten, but another choice of orbitals often changes a share by 10 to 60% of itself, and typically moves a centre by 0.1 eV, or by 0.3 for an early metal's d and 0.7 for a metal's p."}, "notes": ["Our DFT code projects the states on free atoms' orbitals, made orthogonal by Löwdin's method, and our own script averages over energy, so counts and shares are approximate.", "A shell's centre is the mean energy of the middle 80% of its filled states, over all its element's atoms, and its marks are the means around their 10% and 90% points. Its count includes its share of the bonds, so a formally empty shell has one too.", "What a shell has below the lowest energy that is counted, as in the 2s bands of N, O and F, is left out, so its count can be short.", "Energies are from the Fermi level, and states are counted down to −12 eV. A shell may have gaps between its marks, so its centre is a mean and needn't be a level. Weight in a distant band can pull a mark far out, and the centre too.", "In reality the 5f states of Am are much changed by spin–orbit coupling and by correlation, which are left out, so their figures are only a rough guide.", "Densities of states are of both spins, and are converged to about 5%, except beside narrow peaks and in dips. Those at the Fermi level are averaged over about 0.1 eV, so beside a steep edge they take in its tail.", "The rest of the states lies in shells that aren't named, such as most elements' outer s, or in no orbital, as between the atoms. Most metals' empty p shells aren't projected on, so their neighbours' counts and shares take in part of that weight.", "The d shell of Am is wide enough to take in part of the neighbours' states, so its weight in the filled states and at the Fermi level can be too high.", "The remaining notes are on the crystal's structure and ground state.", "Nearly all the compounds of Am from which the hull is built are copies of like elements' compounds, so a missing competing phase is likelier than usual.", "A partly filled 5f shell has several states in r²SCAN, and a calculation can end in one that is up to 0.1 eV per atom above the lowest, with another gap and another ranking of the magnetic orders. In our tests against measurement, r²SCAN bound trivalent americium too weakly, by about 0.8 eV for each Am atom, and tetravalent by 0.4. So it can make americium divalent where it really isn't.", "The ground state's moments on americium are the spins alone, without the orbital moments that spin–orbit coupling brings. In trivalent americium, the usual kind, the orbital moment cancels the spin, so americium may really have no moment.", "r²SCAN can give a metal moments that are too large, or that the real one lacks, and can choose the wrong order."], "caution": "The crystal's structure or ground state is in some doubt; see the notes after the results.", "values": {"filled_shells": {"Am 6d": {"electrons_per_atom": 1.3, "centre_eV": -4.59, "lower_mark_eV": -5.4, "upper_mark_eV": -2.9}, "Am 5f": {"electrons_per_atom": 6.3, "centre_eV": -0.84, "lower_mark_eV": -2.7, "upper_mark_eV": -0.3}, "O 2p": {"electrons_per_atom": 4.9, "centre_eV": -4.14, "lower_mark_eV": -5.1, "upper_mark_eV": -3.4}}, "states_at_the_fermi_level_per_eV_per_atom": 0.39, "mean_states_per_eV_per_atom_in_ranges_from_the_fermi_level": {"−1.5 to 0 eV": 1.0, "−0.3 to 0 eV": 0.63, "0 to 0.3 eV": 0.37, "0 to 1.5 eV": 0.17}, "shares_at_the_fermi_level_percent": {"Am 5f": 82, "O 2p": 13, "Am 6d": 2, "the rest": 3}, "states_at_the_fermi_level_per_eV_per_atom_of_its_element": {"Am 6d": 0.036, "Am 5f": 1.26, "O 2p": 0.1}}, "structure": {"origin_choice": 2, "cell": {"a": 4.725, "c": 10.575}, "sites": [["Na", "4a", 0, 0.75, 0.125], ["Am", "4b", 0, 0.25, 0.375], ["O", "8e", 0, 0.25, 0.1533]], "relaxed_in": "r²SCAN", "starting_structure": "a guess, made by putting other elements into another crystal's structure, with its cell estimated from like compounds, by learned potentials and a fit to DFT's volumes"}, "ground_state": {"method": "r²SCAN", "program": "our DFT code", "energy_above_hull_meV_per_atom": 0, "magnetic_order": "ferromagnetic"}, "notes_on_the_results": {"notes": ["Within 1.5 eV of the Fermi level the density of states, per eV and atom and averaged over about 0.1 eV, is highest (2.20) at −0.90 eV. It stays above half of that from −1.03 to −0.58 eV. Unaveraged, it is under 0.002, as in a gap or a very light band, from about +0.72 to +1.32 eV.", "The remaining notes are on the crystal's structure and ground state.", "r²SCAN puts the filled 5f levels of americium too high and the empty ones too low, which can close a gap, and then makes its magnetic order unreliable. Such salts are usually insulators, so the real crystal may well have a gap.", "Spin–orbit coupling takes the ground state's density of states at the Fermi level from 0.39 to 0.58 per eV per atom. So large a change may come from a sharp peak, and is then unreliable."]}, "run_times": {"this_property": ["Our DFT code, r²SCAN single point with density of states (8 atoms, 8×8×8 k-mesh, 15×15×15 k-mesh for the density of states, spin-polarised): 23 s on 16 vCPUs (AMD EPYC)."]}}